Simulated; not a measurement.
{"formula": "C6H11NO", "space_group": "C2/c", "property": "relaxed structure and formation energy", "method": {"name": "r²SCAN+rVV10", "program": "dft", "known_error": "On molecular and organic crystals with hydrogen in our tests, none with a Hubbard U, it put 14 formation energies 0.1 eV per atom below their measured enthalpies, and made volumes 5% too small, on average."}, "notes": ["A learned potential took the relaxation's first steps, and DFT finished it. No distortion of lower symmetry was looked for, except any that an order of spins or orbitals brings, so the crystal may be unstable against one.", "The hull is built from a list of measured and predicted phases of these elements, in the same method. Most of those were relaxed by a learned potential and then loosely by DFT, which in a few left the potential's cell as it was.", "The formation energy leaves out zero-point energy, which matters with so much hydrogen, and in our tests those of compounds rich in N–H bonds lay 0.06 to 0.19 eV per atom below their measured enthalpies.", "The cohesive energy is relative to free atoms, and not to free molecules.", "An organic compound can lie far above the hull and still keep, since its bonds change only over high barriers.", "The groups are judged by their atoms' distances, and leave out bonds to metals.", "A label such as C1 counts that element's sites, in the structure's order.", "The formation energy is relative to graphite, H₂ molecules, O₂ molecules and N₂ molecules.", "Our list of phases has no other structure of this formula, so none was compared.", "In a crystal of molecules, the gap in r²SCAN+rVV10 was typically 35 to 45% narrower than by G₀W₀ in our tests."], "structure": {"cell": {"a": 18.391, "b": 7.46, "c": 9.505, "beta": 110.78}, "sites": [["C", "8f", 0.0407, 0.2422, 0.0957], ["C", "8f", 0.0731, 0.3212, 0.9818], ["C", "8f", 0.09, 0.0884, 0.1898], ["C", "8f", 0.1519, 0.413, 0.0516], ["C", "8f", 0.1576, 0.1539, 0.3227], ["C", "8f", 0.2159, 0.2871, 0.1473], ["H", "8f", 0.0182, 0.1924, 0.463], ["H", "8f", 0.0311, 0.4169, 0.9102], ["H", "8f", 0.0355, 0.3476, 0.1718], ["H", "8f", 0.0551, 0.0048, 0.2353], ["H", "8f", 0.0786, 0.2129, 0.9081], ["H", "8f", 0.111, 0.0047, 0.1175], ["H", "8f", 0.1475, 0.4726, 0.6205], ["H", "8f", 0.1698, 0.4676, 0.9619], ["H", "8f", 0.2136, 0.1614, 0.0863], ["H", "8f", 0.2272, 0.1531, 0.8328], ["H", "8f", 0.2419, 0.2063, 0.6118], ["O", "8f", 0.1612, 0.1222, 0.4539], ["N", "8f", 0.2128, 0.249, 0.2956]], "relaxed_in": "r²SCAN+rVV10", "before_relaxation": {"source": "a measured one from the Crystallography Open Database", "space_group": "C2/c", "cell": {"a": 19.28, "b": 7.78, "c": 9.57, "beta": 112.39}, "sites": [["C", "8f", 0.0427, 0.244, 0.0906], ["C", "8f", 0.0725, 0.32, 0.9779], ["C", "8f", 0.0906, 0.0992, 0.1857], ["C", "8f", 0.1489, 0.4069, 0.0487], ["C", "8f", 0.1572, 0.1605, 0.3186], ["C", "8f", 0.2108, 0.288, 0.1433], ["H", "8f", 0.014, 0.194, 0.47], ["H", "8f", 0.032, 0.414, 0.907], ["H", "8f", 0.037, 0.342, 0.167], ["H", "8f", 0.062, 0.025, 0.234], ["H", "8f", 0.078, 0.222, 0.911], ["H", "8f", 0.106, 0.021, 0.121], ["H", "8f", 0.143, 0.492, 0.612], ["H", "8f", 0.162, 0.454, 0.96], ["H", "8f", 0.21, 0.167, 0.084], ["H", "8f", 0.234, 0.154, 0.827], ["H", "8f", 0.241, 0.207, 0.618], ["O", "8f", 0.1628, 0.1288, 0.4496], ["N", "8f", 0.2096, 0.2508, 0.2929]]}}, "values": {"formation_energy_eV_per_atom": -0.265, "energy_above_hull_meV_per_atom": 86, "cohesive_energy_eV_per_atom": 4.45, "band_gap_eV": 4.93, "gap_is_direct": false, "least_direct_gap_eV": 4.98, "density_g_per_cm3": 1.23, "volume_Å3_per_atom": 8.02, "magnetic_order": "none", "covalent_groups_of_non_metals_per_formula_unit": {"C6H11NO": 1}, "dimensions_of_bonding": 0, "is_polar": false, "nearest_neighbours_Å": {"H–N": 1.03, "C–H": 1.09, "C–O": 1.25}, "neighbours": {"C1, C2, C3 and C4": "2 H at 1.09 to 1.10 Å (106 to 108° apart) and 2 C at 1.51 to 1.54 Å (C–C–C 113 to 114°)", "C5": "1 O at 1.25 Å, 1 N at 1.34 Å (O–C–N 121°) and 1 C at 1.51 Å", "C6": "2 H at 1.09 and 1.10 Å (107° apart), 1 N at 1.46 Å and 1 C at 1.53 Å (N–C–C 114°)", "H1, H2, H3, H4, H5, H6, H7, H8, H9 and H10": "1 C at 1.09 to 1.10 Å", "H11": "1 N at 1.03 Å, facing 1 O at 1.81 Å (N–H···O 178°)", "O": "1 C at 1.25 Å", "N": "1 H at 1.03 Å and 2 C at 1.34 and 1.46 Å (C–N–C 126°)"}, "lowest_mixture_of_other_formulas": [{"formula": "CH4", "space_group": "I-43m", "share_of_atoms": 0.395, "formation_energy_eV_per_atom": -0.258, "structure_is_from": "the Materials Project"}, {"formula": "NH3·H2O", "space_group": "Pbca", "share_of_atoms": 0.368, "formation_energy_eV_per_atom": -0.675}, {"formula": "C", "share_of_atoms": 0.237}], "energy_above_that_mixture_meV_per_atom": 86}, "measured": ["Measured at an unlisted temperature: a = 19.280 Å, b = 7.780 Å, c = 9.570 Å and β = 112.39° (Winkler and Dunitz, Acta Crystallographica B, 1975; COD 5000169). The relaxed volume is 8.1% smaller. In the measured cell, the relaxed fractional coordinates put every atom but H within 0.10 Å of its measured place, and every H within 0.21 Å. A measured place of H is often rough, above all where it was found with X-rays, which hardly see H and put it too near the atom that it is bonded to.", "Measured: volume 8.73 Å³/atom (diffraction)."], "notes_on_the_results": {"notes": ["Its volume ends 8% smaller than in the measured structure from which it began. The calculation leaves out thermal and zero-point expansion.", "The strongest bonds, judged by their lengths, form separate C₆H₁₁ON groups, and the shortest contact between those is H–O at 1.81 Å. Between atoms other than H it is O–N at 2.84 Å.", "No moments survive from a start with parallel spins.", "The band gap is indirect, from Γ to the zone-boundary point k = (1, 0, 0). The least direct gap lies at the zone-boundary point k = (1, 0, 0). Here k is in the reciprocal axes of the conventional cell."]}, "run_times": {"relaxation_and_ground_state": ["The learned potential PET-MAD, first guess at the structure, which DFT may not use (76 atoms): 38 s on 4 vCPUs (AMD EPYC).", "r²SCAN+rVV10 single point (76 atoms, 16 k-points, spin-polarised): 30 s on 16 vCPUs (AMD EPYC).", "r²SCAN+rVV10 relaxation, 2 runs (76 atoms): 26 s (60 k-points, 2 steps) and 2.6 min (16 k-points, 16 steps) on 16 vCPUs (AMD EPYC).", "r²SCAN+rVV10 single point with band energies, 2 runs (76 atoms, 16 k-points): 13 s (bands at 10 k-points) and 19 s (bands at 52 k-points) on 16 vCPUs (AMD EPYC).", "Together these used 68 vCPU-minutes."]}}